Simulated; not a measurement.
{"formula": "Cs4CdZnSn2", "space_group": "C2/m", "property": "relaxed structure and formation energy", "method": {"name": "r²SCAN", "program": "dft", "known_error": "On alloys and other crystals with few anions or none in our tests, it missed measured formation enthalpies by 0.05 eV per atom and volumes by 1.5% on average. Its competing phases and elements may have used any of our builds. Put on one zero, their energies agreed within 0.13 meV per atom in nine of ten, but about one magnetic run in fifty ended in another state."}, "notes": ["A learned potential took the relaxation's first steps, and DFT finished it. No distortion of lower symmetry was looked for, except any that an order of spins or orbitals brings, so the crystal may be unstable against one.", "The values with spin–orbit coupling rest on a further run, with no atom moved. All the others leave it out.", "The hull is built from a list of measured and predicted phases of these elements, in the same method. Most of those were relaxed by a learned potential and then loosely by DFT, which in a few left the potential's cell as it was.", "The formation energy is relative to bcc Cs, hcp Cd, hcp Zn and grey Sn.", "Our list of phases has no other structure of this formula, so none was compared."], "caution": "Some of these results are doubtful; see the notes after them.", "structure": {"cell": {"a": 8.54, "b": 12.077, "c": 7.061, "beta": 90.74}, "sites": [["Cs", "8j", 0.1539, 0.3338, 0.7494], ["Cd", "2a", 0, 0, 0], ["Zn", "2c", 0, 0, 0.5], ["Sn", "4i", 0.235, 0, 0.7368]], "relaxed_in": "r²SCAN", "before_relaxation": {"source": "a calculated one from the Open Quantum Materials Database", "space_group": "C2/m", "cell": {"a": 8.502, "b": 12.096, "c": 7.132, "beta": 90.61}, "sites": [["Cs", "8j", 0.1578, 0.3325, 0.7486], ["Cd", "2a", 0, 0, 0], ["Zn", "2c", 0, 0, 0.5], ["Sn", "4i", 0.2409, 0, 0.7361]]}}, "values": {"formation_energy_eV_per_atom": -0.277, "energy_above_hull_meV_per_atom": 2, "cohesive_energy_eV_per_atom": 1.75, "band_gap_eV": 0.65, "gap_is_direct": true, "least_direct_gap_eV": 0.65, "density_g_per_cm3": 4.32, "volume_Å3_per_atom": 45.51, "magnetic_order": "none", "formation_energy_with_spin_orbit_eV_per_atom": -0.278, "band_gap_with_spin_orbit_eV": 0.65, "least_direct_gap_with_spin_orbit_eV": 0.65, "dimensions_of_bonding": 3, "is_polar": false, "nearest_neighbours_Å": {"Zn–Sn": 2.6, "Cd–Sn": 2.75, "Cs–Cd": 3.97}, "neighbours": {"Cs": "2 Cd at 3.97 and 4.60 Å, 1 Zn at 4.00 Å, 7 Cs at 4.01 to 4.73 Å and 4 Sn (1 at 4.09, 2 at 4.10 and 1 at 4.24 Å) [1 more Zn at 4.58 Å]", "Cd": "2 Sn at 2.75 Å (180° apart), 2 Zn at 3.53 Å and 8 Cs (4 at 3.97 and 4 at 4.60 Å)", "Zn": "2 Sn at 2.60 Å (180° apart), 2 Cd at 3.53 Å and 4 Cs at 4.00 Å", "Sn": "1 Zn at 2.60 Å, 1 Cd at 2.75 Å (Zn–Sn–Cd 83°) and 8 Cs (2 at 4.09, 4 at 4.10 and 2 at 4.24 Å)"}, "lowest_mixture_of_other_formulas": [{"formula": "Cs2CdSn", "space_group": "Cmcm", "share_of_atoms": 0.5, "formation_energy_eV_per_atom": -0.301, "structure_is_by_analogy": true}, {"formula": "Cs2ZnSn", "space_group": "Cmcm", "share_of_atoms": 0.5, "formation_energy_eV_per_atom": -0.258, "structure_is_from": "OQMD"}], "energy_above_that_mixture_meV_per_atom": 2}, "notes_on_the_results": {"notes": ["With a gap as narrow as this crystal's, r²SCAN can put the wrong valley lowest, as it does in Ge.", "No moments survive from a start with parallel spins.", "The band gap is direct, at Γ.", "At its size, the gap in r²SCAN is typically 20 to 40% too narrow, by our tests, and can be under half the real one."]}, "run_times": {"relaxation_and_ground_state": ["The learned potential PET-MAD, first guess at the structure, which DFT may not use (8 atoms): 9 s on 4 vCPUs (Intel Xeon).", "r²SCAN single point, 3 runs (8 atoms): from 9 s (36 k-points) to 42 s (128 k-points) on 4 vCPUs (Intel Xeon), summing to 72 s.", "r²SCAN relaxation, 2 runs (8 atoms): 5 s (120 k-points, 2 steps) and 19 s (60 k-points, 5 steps) on 16 vCPUs.", "r²SCAN single point with band energies (8 atoms, 72 k-points, bands at 125 k-points): 22 s on 16 vCPUs (Intel Xeon).", "r²SCAN single point with band energies (8 atoms, 72 k-points, bands at 5 k-points): 14 s on 4 vCPUs (Intel Xeon).", "r²SCAN+SOC single point with band energies (8 atoms, 36 k-points, bands at 10 k-points): 7 s on 16 vCPUs (AMD EPYC).", "Together these used 20 vCPU-minutes."]}}